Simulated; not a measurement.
{"formula": "Ca2LaNbO6", "space_group": "P2_1/c", "property": "Bader charges", "method": {"name": "r²SCAN, with Bader's analysis of the density", "program": "our DFT code", "known_error": "In our tests on over 100 crystals, our DFT code's and VASP's mean charges of an element differed by 0.01 e in the median, and by about 0.3 e at most, in perchlorates, where our DFT code's match a calculation with all the electrons."}, "notes": ["A Bader charge is not an oxidation state: in a salt it's usually smaller, and in an alloy it also counts how the atoms share the space.", "Our own script averages the atoms' charges, and gives any maximum of the density on a bond between two like atoms of a non-metal or metalloid to those atoms.", "The remaining notes are on the crystal's structure and ground state.", "The crystal lies 68 meV per atom above another structure of this formula, one built by analogy with a form of Ca₂NdNbO₆, in space group Pc.", "In a wide-gap oxide of Ti, V, Nb, Ta, Mo or W, the gap in r²SCAN is typically 0 to 15% below the measured edge of absorption, by our tests."], "values": {"mean_charges_e": {"Ca": 1.59, "La": 2.12, "Nb": 2.87, "O": -1.36}, "mean_basin_volumes_Å3": {"Ca": 12.1, "La": 18.4, "Nb": 8.9, "O": 14.7}}, "structure": {"cell": {"a": 5.643, "b": 5.998, "c": 10.029, "beta": 124.75}, "sites": [["Ca", "4e", 0.244, 0.0496, 0.7332], ["La", "2a", 0, 0, 0], ["Nb", "2d", 0.5, 0, 0.5], ["O", "4e", 0.1541, 0.0779, 0.2774], ["O", "4e", 0.2485, 0.6658, 0.0441], ["O", "4e", 0.4243, 0.2243, 0.087]], "relaxed_in": "r²SCAN", "starting_structure": "a calculated one from the Open Quantum Materials Database"}, "ground_state": {"method": "r²SCAN", "program": "our DFT code", "energy_above_hull_meV_per_atom": 68, "magnetic_order": "none"}, "run_times": {"this_property": ["Our DFT code, r²SCAN single point with Bader charges (20 atoms, 140 k-points): 23 s on 16 vCPUs (Intel Xeon)."]}}